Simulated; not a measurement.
{"formula": "CaLaMn2O6", "space_group": "P2_1/m", "property": "orbital make-up of the electronic states", "method": {"name": "r²SCAN+U (U = 1.7 eV on Mn), with Löwdin's projections of the states", "program": "our DFT code", "known_error": "In our tests on eleven compounds of Cr to Ni, VASP's U, which acts on other orbitals than our DFT code's, gave the d states 1 to 9 points more of the valence edge, in one made the lowest empty state another band's, and moved the d states' centre up by up to 0.4 eV and the anion's p down by up to 0.6 in the five where those were compared, while another choice of orbitals often changes a share by 10 to 60% of itself."}, "notes": ["Our DFT code projects the states on free atoms' orbitals, made orthogonal by Löwdin's method, and our own script averages over energy, so counts and shares are approximate.", "A shell's centre is the mean energy of the middle 80% of its filled states, over all its element's atoms, and its marks are the means around their 10% and 90% points. Its count includes its share of the bonds, so a formally empty shell has one too.", "What a shell has below the lowest energy that is counted, as in the 2s bands of N, O and F, is left out, so its count can be short.", "Energies are from the Fermi level, and states are counted down to −12 eV. A shell may have gaps between its marks, so its centre is a mean and needn't be a level. Weight in a distant band can pull a mark far out, and the centre too.", "The U lowers the filled states of the shell that it acts on and raises the empty ones, so these figures depend on its size.", "Densities of states are of both spins, and are converged to about 5%, except beside narrow peaks and in dips. Those at the Fermi level are averaged over about 0.1 eV, so beside a steep edge they take in its tail.", "The rest of the states lies in shells that aren't named, such as most elements' outer s, or in no orbital, as between the atoms. Most metals' empty p shells aren't projected on, so their neighbours' counts and shares take in part of that weight.", "The empty d shell of Ca is projected on for the shares, and not for the counts.", "The d shells of Ca and La are wide enough to take in part of the neighbours' states, so their weight in the filled states and at the Fermi level can be too high.", "The f shell of La is empty in the free atom, so its count is mixed in from other states, and its weight in the filled states and at the Fermi level depends much on the projection.", "The remaining notes are on the crystal's structure and ground state.", "r²SCAN+U can choose the wrong magnetic order, or give one to a crystal that really has none."], "caution": "The crystal's structure or ground state is in some doubt; see the notes after the results.", "structure": {"cell": {"a": 5.415, "b": 7.695, "c": 5.408, "beta": 90.02}, "sites": [["Ca", "2e", 0.0049, 0.25, 0.475], ["La", "2e", 0.4958, 0.25, 0.9798], ["Mn", "2a", 0, 0, 0], ["Mn", "2d", 0.5, 0, 0.5], ["O", "2e", 0.5661, 0.25, 0.4909], ["O", "2e", 0.947, 0.25, 0.0279], ["O", "4f", 0.2238, 0.0413, 0.7228], ["O", "4f", 0.2813, 0.0221, 0.2189]], "relaxed_in": "r²SCAN+U (U = 1.7 eV on Mn)", "starting_structure": "a calculated one from the Alexandria database"}, "values": {"filled_shells": {"La 5d": {"electrons_per_atom": 1.2, "centre_eV": -4.04, "lower_mark_eV": -6.2, "upper_mark_eV": -2.1}, "La 4f": {"electrons_per_atom": 0.2, "centre_eV": -3.02, "lower_mark_eV": -5.5, "upper_mark_eV": -1.8}, "Mn 3d": {"electrons_per_atom": 4.8, "centre_eV": -4.57, "lower_mark_eV": -6.4, "upper_mark_eV": -1.6}, "O 2p": {"electrons_per_atom": 5.0, "centre_eV": -3.62, "lower_mark_eV": -6.0, "upper_mark_eV": -1.8}}, "states_at_the_fermi_level_per_eV_per_atom": 0.13, "mean_states_per_eV_per_atom_in_ranges_from_the_fermi_level": {"−1.5 to 0 eV": 0.072, "−0.3 to 0 eV": 0.14, "0 to 0.3 eV": 0.11, "0 to 1.5 eV": 0.098}, "shares_at_the_fermi_level_percent": {"Mn 3d": 54, "O 2p": 36, "La 5d": 1, "the rest": 8}, "states_at_the_fermi_level_per_eV_per_atom_of_its_element": {"Ca 3d": 0.006, "La 5d": 0.007, "La 4f": 0.002, "Mn 3d": 0.35, "O 2p": 0.078}}, "ground_state": {"method": "r²SCAN+U", "program": "our DFT code", "energy_above_hull_meV_per_atom": 0, "magnetic_order": "ferromagnetic"}, "notes_on_the_results": {"notes": ["Within 1.5 eV of the Fermi level the density of states, per eV and atom and averaged over about 0.1 eV, is highest (0.30) at the lower end of that range. Unaveraged, it is under 0.002, as in a gap or a very light band, from about −1.44 to −1.09 eV.", "The remaining notes are on the crystal's structure and ground state.", "The electrons with a U may settle in several states, and this is the lowest that a search found in this cell.", "The crystal comes out as a metal with its U, which suits insulators: a U favours moments, and an order of charges or orbitals that would open a gap can be missed."]}, "run_times": {"this_property": ["Our DFT code, r²SCAN+U single point with density of states, 2 runs (20 atoms, 245 k-points, 1,296-point k-mesh for the density of states, spin-polarised): 2.2 to 3.2 min each on 16 vCPUs (AMD EPYC).", "Of these, the runs added for the analysis of the shells (methods run: r²SCAN+U) used 51 vCPU-minutes.", "Of these, the runs added for the analysis of the Fermi level (methods run: r²SCAN+U) used 35 vCPU-minutes.", "A calculation may also rest on runs that weren't added for it."]}}